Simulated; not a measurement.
{"material": "amorphous SiO₂/largely crystalline HfO₂ with an oxide layer of 75% Tc and 25% Nb", "family": "dipole layers between amorphous silica and largely crystalline hafnia", "design": {"dopant": "Nb", "codopant": "Tc", "share": 75}, "added_cations_1e14_per_cm2": {"Nb": 1.81, "Tc": 5.44}, "method": "Learned potentials made this structure. NEP89 quenched the two films, and PET-MAD relaxed them, and then, with every mass set to 25 u, melted the middle of the stack at 5000 K, held it at 3200 K for 4.5 ps, cooled it to 1400 K in 9 ps and then to 100 K, and relaxed it. r²SCAN at 500 eV (PAW, Γ point, dipole correction) then relaxed it for up to 12 steps, towards 0.12 eV/Å. Atoms tagged 0 stayed where the potentials put them, and those tagged 2 moved as one body. The undoped stacks' and crystalline oxides' values were calculated beforehand in the DFT code, with the same PAW files. A threshold shift is the vacuum step of a blank, which is the same stack with a layer of HfO₂, less this stack's. In trials with Tc alone, no chain of bonds joined the silica to the hafnia in 8 of 11 cells. The shift of such a cell is that of two separate faces with the oxide between them, and not of a bonded gate stack.", "check_against_measurements": "This method missed its check: for six elements, differences between mean shifts were 0.32 V off, where 0.25 was allowed and predicting no change gives 0.44. That supports a large change's direction, and not its size. The other quantities are unchecked. No measured shift was compared for Nb. No measured shift was compared for Tc.", "limits": "There is no silicon channel, gate metal or fixed charge, and the layer was put at the interface by hand. The potentials have no explicit long-range electrostatics. PET-MAD's energies favour large dipoles more than r²SCAN's do, so it probably exaggerates differences between layers. The slab's free faces can set its gap. The melt's height is fixed by an assumed volume for each oxide, which the added thickness mostly repeats.", "note": "This is one small glass. Its step scatters from glass to glass by 0.6 to 1.2 V, depending on the layer, so only the mean of many is a prediction. A state's shares are as the DFT code divides it among the atoms, and another division would give other shares.", "zero_of_the_shifts": "The blank only adds HfO₂ to HfO₂, which should shift nothing, yet its vacuum step lies 0.26 ± 0.05 V from that of the stack with no layer, for an unknown cause. So the zero of these shifts is unsure by about that much, and those from the blank were mostly more negative than the measured ones.", "r2SCAN": {"vacuum_step_hafnia_less_silica_eV": -0.252, "slab_gap_eV": 1.819, "highest_filled_state_shares": {"O": 0.94, "Si": 0.0, "Hf": 0.05, "Nb": 0.0, "Tc": 0.0}, "lowest_empty_state_shares": {"O": 0.46, "Si": 0.0, "Hf": 0.0, "Nb": 0.16, "Tc": 0.37}, "threshold_shift_V": -0.755, "largest_force_left_eV_per_angstrom": 0.706, "dopants": {"Nb": {"effective_coordination_number": 5.12, "oxygen_bond_angstrom": 1.946, "share_of_its_oxygens_on_Si": 0.18, "share_of_its_oxygens_on_Hf": 0.55}, "Tc": {"effective_coordination_number": 3.86, "oxygen_bond_angstrom": 1.709, "share_of_its_oxygens_on_Si": 0.0, "share_of_its_oxygens_on_Hf": 0.29}}, "Si_O_Si_bridges": 47, "oxygens_on_one_Si": 2, "O_O_bonds": 0}, "structure_from_the_learned_potentials": {"cell_angstrom": [10.5, 10.5, 32.0], "elements": "O Si O Si O O O O O O Si O Si O O O O Si O Si O O O Si O O Si O O O O Si Si Si O O Si O Si O O O O O O O Si Si Si O Si O Si Si O Si O O O O Si O Si Si O O O O O O Si O O Hf O O Hf Hf Hf Hf O Hf O O Hf O Hf Hf Hf Hf O Hf O O O Hf O O Hf Hf O O O O O O O O O O O Hf Hf O O O O O Hf O Hf Hf O Hf Hf O O O Hf O O O O O O O Hf O O O O O O O O O O O O O O O Nb O O O O Tc O O O O Tc Tc O Tc O O O Nb O O Tc Tc O O O O", "tags": "0111001110100100101001000110011000001110001100011101000001111011111110112112122221121222211112211221122221221212112122212112111222211211111212111111111111111111111111111111111111", "positions_angstrom": [[3.092, 1.121, 7.739], [0.32, 8.643, 11.513], [5.379, 5.862, 9.895], [5.802, 9.014, 10.927], [2.183, 6.984, 5.947], [3.866, 6.94, 7.988], [1.743, 2.189, 9.772], [10.195, 8.19, 10.076], [2.83, 0.742, 11.686], [9.058, 6.115, 8.657], [2.823, 9.844, 10.839], [5.565, 9.463, 7.58], [1.804, 0.98, 8.704], [0.203, 5.716, 10.61], [3.583, 2.873, 5.924], [0.832, 9.074, 6.586], [9.397, 1.448, 10.104], [8.568, 6.41, 7.146], [1.967, 10.088, 9.492], [7.041, 9.083, 8.142], [3.903, 4.361, 8.222], [10.414, 7.5, 12.582], [1.005, 6.893, 8.259], [4.42, 4.039, 6.707], [9.868, 6.897, 6.257], [5.638, 7.682, 11.797], [6.871, 1.157, 11.899], [9.535, 0.22, 5.578], [8.294, 2.97, 8.207], [0.519, 2.039, 12.106], [4.319, 9.421, 10.447], [8.001, 0.454, 6.11], [0.483, 0.132, 6.312], [3.167, 1.306, 6.133], [6.786, 10.088, 5.373], [8.024, 4.979, 6.524], [2.961, 4.991, 11.779], [7.108, 5.637, 11.947], [8.212, 4.513, 12.265], [7.524, 7.674, 7.388], [7.779, 2.079, 5.932], [0.487, 0.898, 7.759], [6.879, 8.858, 9.722], [9.61, 5.047, 12.858], [7.997, 10.326, 7.64], [5.934, 3.531, 6.914], [3.774, 6.914, 6.344], [8.231, 2.546, 9.791], [1.982, 2.101, 11.38], [1.958, 8.698, 11.584], [7.532, 3.424, 6.856], [7.91, 10.089, 21.05], [3.947, 5.738, 9.095], [5.308, 9.598, 5.983], [4.627, 8.132, 5.632], [0.841, 7.464, 6.735], [4.285, 0.281, 5.566], [6.841, 1.847, 10.409], [6.411, 10.135, 11.892], [10.202, 10.066, 11.861], [9.779, 1.091, 11.652], [4.343, 5.45, 5.879], [10.365, 6.719, 9.398], [5.652, 6.108, 11.484], [8.468, 3.765, 10.847], [1.767, 5.605, 12.674], [2.825, 3.384, 11.838], [2.852, 5.619, 10.273], [8.393, 1.291, 12.483], [1.712, 0.873, 5.501], [0.26, 5.96, 12.221], [7.614, 3.696, 13.529], [3.781, 3.094, 24.621], [6.551, 8.444, 21.263], [9.909, 1.484, 17.57], [8.982, 8.341, 26.575], [1.397, 8.446, 21.223], [10.278, 3.09, 26.203], [2.367, 8.342, 25.103], [5.03, 3.09, 26.205], [6.502, 10.09, 24.813], [6.629, 1.284, 21.286], [2.701, 10.105, 21.073], [9.031, 6.589, 24.618], [9.304, 10.068, 22.473], [8.981, 1.343, 26.575], [10.278, 6.589, 26.203], [10.28, 10.089, 26.204], [7.616, 1.34, 25.1], [3.744, 6.349, 19.233], [10.377, 5.052, 22.247], [4.071, 3.049, 22.528], [2.758, 2.904, 21.042], [9.03, 10.089, 24.618], [3.733, 8.343, 26.579], [9.067, 6.561, 22.5], [0.236, 2.997, 20.882], [3.732, 4.847, 26.579], [2.366, 4.843, 25.104], [3.96, 6.731, 22.519], [4.542, 7.767, 17.799], [0.923, 4.84, 26.626], [3.732, 1.343, 26.578], [8.982, 4.842, 26.576], [1.253, 6.592, 24.814], [10.372, 8.181, 22.576], [9.032, 3.09, 24.617], [6.175, 8.339, 26.623], [10.396, 1.352, 22.743], [6.504, 3.09, 24.815], [0.195, 10.099, 20.955], [5.03, 10.089, 26.204], [1.367, 1.3, 21.303], [4.133, 6.798, 14.93], [6.174, 1.34, 26.626], [7.548, 6.484, 21.085], [1.253, 3.09, 24.816], [1.253, 10.092, 24.815], [7.617, 4.84, 25.1], [7.902, 1.417, 22.898], [2.365, 1.342, 25.104], [1.586, 4.573, 21.073], [2.612, 8.37, 22.962], [7.616, 8.341, 25.1], [4.073, 10.107, 22.546], [0.059, 0.626, 15.032], [5.202, 1.32, 22.827], [3.781, 10.091, 24.62], [5.029, 6.589, 26.204], [6.502, 6.59, 24.813], [3.782, 6.593, 24.619], [2.694, 4.769, 22.906], [7.866, 8.342, 22.939], [0.924, 8.34, 26.627], [4.235, 2.766, 18.459], [2.642, 1.33, 22.99], [9.294, 3.148, 22.408], [5.422, 10.144, 20.993], [9.327, 8.227, 17.713], [0.924, 1.34, 26.627], [2.615, 4.52, 15.055], [6.174, 4.839, 26.625], [5.212, 8.367, 22.881], [5.502, 5.212, 19.609], [1.042, 6.67, 17.436], [6.903, 8.367, 19.113], [5.437, 4.212, 14.996], [4.809, 7.333, 20.704], [9.166, 5.523, 18.233], [2.338, 8.401, 19.173], [4.029, 5.336, 17.26], [6.626, 3.592, 17.551], [6.544, 4.702, 21.051], [1.698, 0.873, 19.058], [6.453, 9.437, 16.521], [2.465, 6.601, 21.112], [10.48, 7.152, 20.136], [5.682, 2.228, 17.828], [7.975, 1.867, 15.472], [5.474, 2.984, 21.029], [4.454, 5.365, 12.318], [4.247, 0.02, 18.371], [2.618, 10.046, 18.437], [4.038, 5.246, 15.546], [6.563, 1.303, 19.011], [9.778, 1.817, 15.929], [7.907, 4.786, 22.979], [5.433, 1.691, 16.103], [2.338, 4.984, 19.298], [6.484, 2.648, 14.626], [2.126, 9.881, 16.85], [5.895, 1.795, 13.07], [6.251, 8.102, 17.523], [10.142, 6.892, 18.361], [6.894, 6.737, 16.774], [10.461, 3.312, 15.582], [5.215, 5.017, 22.431], [7.9, 3.24, 20.898]]}, "structure_after_r2SCAN": {"cell_angstrom": [10.5, 10.5, 32.0], "elements": "O Si O Si O O O O O O Si O Si O O O O Si O Si O O O Si O O Si O O O O Si Si Si O O Si O Si O O O O O O O Si Si Si O Si O Si Si O Si O O O O Si O Si Si O O O O O O Si O O Hf O O Hf Hf Hf Hf O Hf O O Hf O Hf Hf Hf Hf O Hf O O O Hf O O Hf Hf O O O O O O O O O O O Hf Hf O O O O O Hf O Hf Hf O Hf Hf O O O Hf O O O O O O O Hf O O O O O O O O O O O O O O O Nb O O O O Tc O O O O Tc Tc O Tc O O O Nb O O Tc Tc O O O O", "tags": "0111001110100100101001000110011000001110001100011101000001111011111110112112122221121222211112211221122221221212112122212112111222211211111212111111111111111111111111111111111111", "positions_angstrom": [[3.092, 1.121, 7.739], [0.378, 8.66, 11.498], [5.39, 5.888, 9.856], [5.839, 9.077, 10.932], [2.183, 6.984, 5.947], [3.866, 6.94, 7.988], [1.76, 2.195, 9.764], [10.212, 8.198, 10.076], [2.841, 0.761, 11.685], [9.058, 6.115, 8.657], [2.863, 9.872, 10.835], [5.565, 9.463, 7.58], [1.804, 0.98, 8.704], [0.246, 5.737, 10.612], [3.583, 2.873, 5.924], [0.832, 9.074, 6.586], [9.42, 1.484, 10.108], [8.568, 6.41, 7.146], [1.992, 10.096, 9.49], [7.041, 9.083, 8.142], [3.903, 4.361, 8.222], [10.485, 7.525, 12.574], [1.005, 6.893, 8.259], [4.42, 4.039, 6.707], [9.868, 6.897, 6.257], [5.615, 7.73, 11.761], [6.935, 1.198, 11.971], [9.535, 0.22, 5.578], [8.294, 2.97, 8.207], [0.56, 2.087, 12.101], [4.374, 9.526, 10.435], [8.001, 0.454, 6.11], [0.483, 0.132, 6.312], [3.167, 1.306, 6.133], [6.786, 10.088, 5.373], [8.024, 4.979, 6.524], [3.017, 5.005, 11.777], [7.196, 5.77, 11.814], [8.246, 4.61, 12.193], [7.524, 7.674, 7.388], [7.779, 2.079, 5.932], [0.487, 0.898, 7.759], [6.9, 8.872, 9.718], [9.643, 5.085, 12.839], [7.997, 10.326, 7.64], [5.934, 3.531, 6.914], [3.774, 6.914, 6.344], [8.256, 2.584, 9.807], [2.018, 2.128, 11.373], [2.018, 8.693, 11.549], [7.532, 3.424, 6.856], [8.291, 10.718, 21.073], [3.947, 5.738, 9.095], [5.308, 9.598, 5.983], [4.627, 8.132, 5.632], [0.841, 7.464, 6.735], [4.285, 0.281, 5.566], [6.88, 1.921, 10.488], [6.501, 10.166, 11.892], [10.291, 10.104, 11.819], [9.832, 1.123, 11.649], [4.343, 5.45, 5.879], [10.368, 6.723, 9.403], [5.694, 6.162, 11.436], [8.534, 3.843, 10.792], [1.822, 5.6, 12.681], [2.893, 3.396, 11.81], [2.866, 5.632, 10.276], [8.472, 1.324, 12.511], [1.712, 0.873, 5.501], [0.319, 5.981, 12.228], [7.555, 3.814, 13.402], [4.177, 3.733, 24.638], [6.94, 9.062, 21.289], [9.858, 1.213, 17.533], [9.377, 8.98, 26.592], [1.785, 9.086, 21.186], [10.674, 3.728, 26.22], [2.763, 8.981, 25.119], [5.426, 3.729, 26.222], [6.898, 10.729, 24.83], [6.988, 1.894, 21.333], [3.08, 10.751, 21.072], [9.426, 7.228, 24.634], [9.689, 10.703, 22.48], [9.377, 1.982, 26.592], [10.674, 7.228, 26.22], [10.675, 10.728, 26.221], [8.011, 1.979, 25.116], [4.287, 6.819, 19.248], [10.766, 5.702, 22.284], [4.466, 3.689, 22.556], [3.143, 3.556, 21.09], [9.426, 10.728, 24.635], [4.128, 8.982, 26.595], [9.454, 7.197, 22.535], [0.626, 3.653, 20.924], [4.128, 5.486, 26.596], [2.762, 5.482, 25.12], [4.344, 7.37, 22.527], [4.913, 8.334, 17.873], [1.318, 5.479, 26.642], [4.128, 1.982, 26.595], [9.378, 5.48, 26.593], [1.649, 7.231, 24.831], [10.754, 8.799, 22.518], [9.428, 3.729, 24.634], [6.571, 8.978, 26.64], [10.784, 1.992, 22.772], [6.899, 3.728, 24.831], [0.578, 10.751, 20.975], [5.425, 10.728, 26.221], [1.752, 1.95, 21.342], [4.41, 7.078, 14.736], [6.57, 1.979, 26.643], [7.971, 7.112, 21.095], [1.648, 3.729, 24.833], [1.649, 10.731, 24.832], [8.012, 5.479, 25.117], [8.294, 2.06, 22.91], [2.761, 1.98, 25.12], [1.976, 5.229, 21.086], [2.989, 9.0, 22.951], [8.011, 8.98, 25.117], [4.441, 10.734, 22.557], [-0.285, 0.261, 14.951], [5.584, 1.939, 22.854], [4.177, 10.73, 24.636], [5.425, 7.228, 26.22], [6.898, 7.228, 24.83], [4.177, 7.232, 24.636], [3.082, 5.446, 22.902], [8.258, 8.975, 22.957], [1.32, 8.979, 26.644], [4.548, 3.375, 18.499], [3.038, 1.962, 23.01], [9.694, 3.784, 22.434], [5.801, 10.751, 21.019], [9.745, 8.633, 17.635], [1.32, 1.978, 26.644], [2.686, 5.049, 15.31], [6.57, 5.478, 26.642], [5.594, 8.986, 22.89], [5.997, 5.745, 19.561], [1.605, 7.257, 17.406], [7.324, 8.995, 19.113], [5.408, 4.386, 14.917], [5.271, 7.887, 20.71], [9.81, 5.942, 18.196], [2.453, 9.294, 19.05], [4.508, 5.863, 17.204], [6.889, 3.981, 17.352], [6.977, 5.32, 21.107], [2.007, 1.694, 19.093], [6.825, 9.957, 16.512], [2.915, 7.276, 21.036], [10.965, 7.694, 20.063], [5.924, 2.695, 17.854], [8.12, 2.136, 15.416], [5.881, 3.612, 21.082], [4.52, 5.386, 12.278], [4.524, 0.692, 18.324], [2.843, 10.873, 18.353], [4.233, 5.618, 15.537], [6.868, 1.884, 19.052], [9.816, 1.596, 15.898], [8.28, 5.41, 22.985], [5.572, 2.002, 16.178], [2.807, 5.548, 19.317], [6.539, 2.81, 14.645], [2.324, 10.83, 16.758], [5.976, 1.775, 13.18], [6.63, 8.658, 17.563], [10.669, 7.386, 18.297], [7.28, 7.274, 16.873], [10.904, 2.833, 15.609], [5.604, 5.647, 22.444], [8.305, 3.89, 20.913]]}, "run_times": ["melt and quench of 2 cells with the learned potential PET-MAD, 64 runs (178 atoms): 2,289 to 5,426 s each on 4 vCPUs (AMD EPYC, Intel Xeon).", "r²SCAN relaxation, 127 runs (178 atoms): 216 to 880 s each on 16 vCPUs (AMD EPYC, Intel Xeon).", "HSE06 single point, 4 runs (178 atoms): 954 to 1,669 s each on 16 vCPUs (AMD EPYC, Intel Xeon)."]}